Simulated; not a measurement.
{"formula": "CuGaSe2", "space_group": "I-42d", "property": "relaxed structure and ground state", "method": {"name": "SCAN", "program": "VASP 6.6.1", "in_general": "The crystal is relaxed with density functional theory in VASP, a plane-wave PAW code, using SCAN, a meta-GGA functional, with spin. DFT starts from a learned potential's guess (PET-MAD or PET-OMat) where that lies near the starting structure, and from the starting structure too where the guess goes far. A few collinear magnetic orders are tried wherever a moment survives, and the relaxation keeps the starting symmetry unless such an order lowers it. All this is at 0 K, for perfectly ordered crystals, without zero-point energy, spin–orbit coupling, a Hubbard U or long-range dispersion forces. VASP gives the energies, forces and stresses, and our own optimiser moves the atoms and the cell, with the stress corrected for the finite cutoff."}, "values": {"volume_Å3_per_atom": 21.69, "density_g_per_cm3": 5.57, "formation_energy_eV_per_atom": -0.512, "band_gap_eV": 0.44, "least_direct_gap_eV": 0.44, "magnetic_order": "none"}, "structure": {"cell": {"a": 5.593, "c": 11.096}, "sites": [["Cu", "4a", 0, 0, 0], ["Ga", "4b", 0, 0, 0.5], ["Se", "8d", 0.2447, 0.25, 0.125]], "relaxed_in": "SCAN", "starting_structure": "a measured one from the Crystallography Open Database", "before_relaxation": {"space_group": "I-42d", "cell": {"a": 5.619, "c": 11.026}, "sites": [["Cu", "4a", 0, 0, 0], ["Ga", "4b", 0, 0, 0.5], ["Se", "8d", 0.2506, 0.25, 0.125]]}}, "measured": ["Measured at 293 K: a = 5.619 Å and c = 11.026 Å (Souilah et al., Journal of Solid State Chemistry, 2010; COD 1563485). The relaxed volume is 0.3% smaller. In the measured cell, the relaxed fractional coordinates put every atom within 0.04 Å of its measured place."], "notes_on_the_results": {"notes": ["Relaxed CuGaSe₂: space group I-42d, 8 atoms in the primitive cell, 21.69 Å³ per atom, 5.57 g/cm³", "Neighbours: Cu has 4 Se at 2.40 Å [CuSe₄ tetrahedron]. Ga has 4 Se at 2.43 Å [GaSe₄ tetrahedron]. Se has 2 Cu at 2.40 Å and 2 Ga at 2.43 Å. The shortest Cu–Cu distance is 3.94 Å, Cu–Ga 3.94 Å and Ga–Ga 3.94 Å.", "Formation energy: −0.512 eV per atom, from fcc Cu (space group Fm-3m), α-Ga (space group Cmce) and trigonal Se (space group P3_121).", "Magnetism: no moments survive from a start with parallel spins.", "Band gap (SCAN): 0.44 eV, direct, at Γ."]}, "run_times": {"this_calculation": ["VASP, SCAN single point, 3 runs (8 atoms): from 8.3 min (128 k-points) to 67 min (147 k-points) on 4 vCPUs (Intel Xeon), summing to 90 min.", "The learned potential PET-OMat, finite-difference Hessian to precondition DFT's relaxation (8 atoms): 10 s on 4 vCPUs (AMD EPYC).", "VASP, SCAN relaxation (8 atoms, 75 k-points, 3 steps): 9.7 min on 16 vCPUs (AMD EPYC).", "VASP, SCAN single point with band energies (8 atoms, 147 k-points, bands at 93 k-points): 6.7 min on 16 vCPUs (AMD EPYC).", "Together these used 10 vCPU-hours."]}}